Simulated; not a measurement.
{"formula": "Sr3Ag2Sb4", "space_group": "C2/m", "property": "optical response and colour of a metal", "method": {"name": "r²SCAN+rVV10", "program": "dft", "known_error": "In our tests on 21 metals, its reflectance near 633 nm missed the measured one by 4 percentage points in the median, but by 19 to 28 in copper, TiN and AuAl₂, and in an earlier test by 38 in VN."}, "notes": ["The spectrum is that of independent particles, without local fields or spin–orbit coupling. The free electrons' damping isn't calculated, but taken as 0.1 eV. The transitions between bands are smeared by 0.1 eV, and their lifetimes, which would smooth peaks and dips, are left out.", "A reflectance is a flat surface's at normal incidence, and the colour is that of its mirror reflection in daylight. They and ε are means over polarisations. The film is free-standing and has that mean ε, and the sunlight is AM1.5G. The sphere is far smaller than the wavelength, and a value for a range is a mean over photon energy. The dip is the lowest clear local minimum from 390 to 750 nm, and its place is only rough.", "r²SCAN+rVV10 puts the filled d bands of Ag too high, so any transitions from them begin too low, in a true metal by some tenths of an eV."], "caution": "Some of these results are doubtful; see the notes after them.", "values": {"unscreened_plasma_energy_of_free_electrons_eV": null, "polarisation_of_plasmon_and_onset": "none, as they are those of the mean ε", "lowest_plasmon_eV": null, "interband_onset_eV": null, "reflectance_percent": {"450 nm": 43, "550 nm": 37, "633 nm": 39, "650 nm": 40}, "permittivity_at_633_nm": {"ε1": 5.3, "ε2": 10}, "dip_in_reflectance": {"wavelength_nm": 530, "reflectance_percent": 36}, "interband_ε2": {"0.5 eV": 34, "0.75 eV": 35, "1 eV": 23, "1.25 eV": 19, "1.5 eV": 15, "2 eV": 11, "3 eV": 16, "5 eV": 6.7}, "colour_CIELAB": {"L*": 68, "a*": 6, "b*": -5, "C*": 8}, "sunlight_absorbed_by_an_opaque_piece_percent": 53, "daylight_through_a_10_nm_film_percent": 40, "width_of_hyperbolic_range_eV": 0.0, "absorption_of_a_small_sphere_in_water_um2_per_um3": {"400 to 700 nm": 14, "700 to 1350 nm": 5.5}, "mean_interband_ε2_from_800_to_2500_nm": 25}, "structure": {"cell": {"a": 12.507, "b": 4.751, "c": 9.258, "beta": 107.96}, "sites": [["Sr", "2a", 0, 0, 0], ["Sr", "4i", 0.379, 0, 0.3161], ["Ag", "4i", 0.2984, 0, 0.6322], ["Sb", "4i", 0.0871, 0, 0.3822], ["Sb", "4i", 0.2889, 0, 0.9314]], "relaxed_in": "r²SCAN+rVV10", "starting_structure": "a calculated one from the Alexandria database"}, "ground_state": {"method": "r²SCAN+rVV10", "program": "dft", "energy_above_hull_meV_per_atom": 94, "magnetic_order": "none"}, "notes_on_the_results": {"notes": ["In this method it is a semimetal, whose few free carriers depend on how the Fermi level is smeared. Their plasma energy comes out about 1.3 eV (1.7 along b, 1.4 at 25° from c and 0.3 at 43° from a), which is too rough to count as a value, and the plasmon gets none either.", "Up to 8 eV, the mean ε₂ of the transitions between bands has local peaks of 37 at 0.6 eV and 16 at 3.0 eV. It is already over 1 at 0.3 eV, the lowest energy that is looked at, so no onset is given.", "At 633 nm, by axis, ε is −0.18 + 11i at 29° from c, 4.9 + 9.5i along b and 11 + 11i at 47° from a. Depending on the polarisation, the reflectance runs from 35 to 45%, a contrast of 9 points by the unrounded values.", "Between 0.5 and 5 eV, a small sphere of it in water absorbs with its most prominent peak at 2.24 eV, where its cross-section for each volume is 14 μm² per μm³ and ε is 0.42 + 9.4i for the polarisation that absorbs most. By 5 eV that cross-section has risen further, to 75. The sphere's plasmon needs ε₁ near −3.5 and a small ε₂.", "From 0.86 eV to 2.21 eV, ε₁ is negative for one polarisation and positive for another, and that is the widest of several such stretches. But to count as hyperbolic it has to be larger in size than ε₂ in both, and no such range is 0.05 eV wide. Within that stretch it comes nearest at 1.64 eV, where ε is −8.7 + 16i at 27° from c and 16 + 11i at 45° from a."]}, "run_times": {"this_property": ["r²SCAN+rVV10 single point with independent-particle optics (9 atoms, 240 k-points, 151 bands, k·p interpolation between the k-points): 62 s on 16 vCPUs (AMD EPYC)."]}}